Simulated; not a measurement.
{"formula": "La3AgO6", "space_group": "P2/m", "property": "phonon spectrum", "method": {"name": "harmonic phonons by finite displacements in r²SCAN", "program": "Our DFT code for the forces and phonopy 4.13 for the interpolation, with our own scripts for the force constants and sums", "known_error": "In our tests of r²SCAN, 11 of 136 crystals with a measured structure had an imaginary mode, and in 7 crystals whose lowest mode was at 20i to 73i cm⁻¹, VASP's lay within 9 cm⁻¹ of it."}, "notes": ["The force constants are from frozen waves at 8 distinct wavevectors, on a superlattice that is at least 7 Å across.", "The LO–TO splitting is from Born charges and ε∞ found by perturbation theory in our DFT code with r²SCAN.", "The optical frequencies at Γ are without the shift of the longitudinal modes.", "The zone's boundary is listed only where a wave doubles the cell.", "The dispersion's lines are in the reciprocal axes of the conventional cell, and run from Γ up to the wave that doubles the primitive cell. A point with * is interpolated, which is least sure for the lowest branches, and can make a real mode imaginary. At ζ = 0 the longitudinal modes have their shift for that direction. On a superlattice under 10 Å across, a low mode with * can be off by half or more, as one was in our test of HfVGe.", "A negative frequency is an imaginary one.", "Wavevectors q are in the reciprocal axes of the conventional cell.", "The remaining notes are on the crystal's structure and ground state.", "In our tests on oxides and fluorides of Cu or Ag that is beyond divalent, the gap in r²SCAN was typically 45 to 65% narrower than HSE06's, which may itself be too wide."], "caution": "Some of these results are doubtful; see the notes after them.", "values": {"has_imaginary_modes": null, "highest_frequency_cm-1": 636, "optical_frequencies_at_gamma_cm-1": [49, 111, 112, 113, 124, 130, 140, 169, 189, 197, 230, 258, 276, 285, 301, 305, 318, 340, 353, 364, 364, 436, 495, 522, 525, 583, 602], "highest_longitudinal_frequency_at_gamma_cm-1": 636, "frequencies_at_zone_boundary_cm-1": {"q = (0, 0, 1/2)": [-5, 65, 67, 73, 99, 106, 122, 122, 132, 142, 175, 193, 202, 255, 261, 270, 279, 285, 317, 326, 353, 355, 363, 377, 494, 522, 524, 552, 578, 620], "q = (0, 1/2, 0)": [43, 70, 82, 84, 100, 114, 129, 131, 132, 162, 182, 183, 202, 230, 264, 275, 286, 313, 329, 334, 346, 347, 379, 421, 428, 500, 521, 558, 566, 631], "q = (1/2, 0, 1/2)": [71, 90, 96, 104, 114, 127, 128, 129, 134, 145, 172, 190, 204, 256, 256, 268, 288, 289, 295, 335, 337, 366, 391, 440, 472, 490, 502, 526, 574, 588], "q = (0, 1/2, 1/2)": [76, 89, 92, 103, 107, 113, 120, 122, 138, 169, 172, 189, 215, 217, 256, 274, 288, 298, 320, 337, 354, 358, 393, 415, 424, 479, 534, 556, 565, 619], "q = (1/2, 1/2, 0)": [77, 77, 93, 105, 111, 114, 139, 142, 153, 183, 185, 185, 195, 227, 230, 276, 298, 313, 342, 346, 350, 383, 389, 441, 446, 473, 525, 536, 552, 568], "q = (1/2, 0, 0)": [79, 86, 97, 111, 122, 124, 132, 134, 141, 159, 163, 170, 195, 226, 234, 279, 280, 315, 317, 318, 322, 372, 404, 468, 473, 475, 499, 530, 576, 579], "q = (1/2, 1/2, 1/2)": [87, 90, 94, 107, 112, 115, 132, 143, 165, 166, 180, 183, 195, 218, 273, 275, 279, 320, 323, 332, 371, 381, 389, 422, 450, 467, 536, 546, 552, 560]}, "dispersion_cm-1": {"(ζ, 0, 0)": {"ζ = 0": [0, 0, 0, 49, 112, 113, 117, 126, 130, 143, 169, 189, 197, 230, 276, 285, 295, 305, 318, 338, 340, 364, 365, 429, 466, 495, 522, 525, 583, 617], "ζ = 1/4*": [55, 57, 76, 96, 103, 123, 129, 132, 139, 158, 165, 179, 202, 235, 252, 261, 289, 306, 315, 324, 331, 374, 395, 451, 469, 497, 502, 526, 570, 604], "ζ = 1/2": [79, 86, 97, 111, 122, 124, 132, 134, 141, 159, 163, 170, 195, 226, 234, 279, 280, 315, 317, 318, 322, 372, 404, 468, 473, 475, 499, 530, 576, 579]}, "(0, ζ, 0)": {"ζ = 0": [0, 0, 0, 49, 111, 112, 113, 124, 140, 145, 169, 189, 198, 230, 258, 285, 301, 305, 318, 323, 353, 364, 365, 393, 436, 495, 525, 583, 602, 618], "ζ = 1/4*": [27, 41, 72, 90, 107, 112, 114, 117, 135, 147, 175, 191, 204, 234, 252, 286, 295, 309, 327, 332, 341, 357, 372, 404, 431, 504, 515, 573, 585, 626], "ζ = 1/2": [43, 70, 82, 84, 100, 114, 129, 131, 132, 162, 182, 183, 202, 230, 264, 275, 286, 313, 329, 334, 346, 347, 379, 421, 428, 500, 521, 558, 566, 631]}, "(0, 0, ζ)": {"ζ = 0": [0, 0, 0, 49, 112, 113, 114, 130, 133, 169, 178, 189, 197, 230, 276, 278, 285, 305, 318, 334, 340, 353, 364, 365, 495, 522, 525, 548, 583, 619], "ζ = 1/4*": [7, 37, 54, 60, 97, 116, 118, 125, 131, 162, 173, 192, 199, 239, 272, 274, 279, 302, 311, 331, 348, 353, 364, 371, 495, 522, 524, 550, 580, 620], "ζ = 1/2": [-5, 65, 67, 73, 99, 106, 122, 122, 132, 142, 175, 193, 202, 255, 261, 270, 279, 285, 317, 326, 353, 355, 363, 377, 494, 522, 524, 552, 578, 620]}}, "density_of_states": {"bin_width_cm-1": 40, "percent_of_modes": [1, 5, 14, 12, 10, 4, 6, 9, 9, 7, 3, 4, 5, 4, 5, 1], "percent_imaginary": "<0.1"}, "mean_frequency_cm-1": null, "zero_point_energy_meV_per_atom": null, "vibrational_entropy_J_per_K_mol_atoms": null, "isochoric_heat_capacity_J_per_K_mol_atoms": null}, "structure": {"cell": {"a": 3.979, "b": 5.754, "c": 6.978, "beta": 104.16}, "sites": [["Ag", "1a", 0, 0, 0], ["La", "1c", 0, 0, 0.5], ["La", "2n", 0.3854, 0.5, 0.2258], ["O", "2l", 0.5, 0.2538, 0.5], ["O", "4o", 0.1375, 0.2487, 0.8332]], "relaxed_in": "r²SCAN", "starting_structure": "a calculated one, made by putting other elements into a structure from the Materials Project or the Crystallography Open Database and relaxing it with the learned potential PET-OMat"}, "ground_state": {"method": "r²SCAN", "program": "our DFT code", "energy_above_hull_meV_per_atom": 0, "magnetic_order": "none"}, "notes_on_the_results": {"notes": ["It isn't settled whether any mode is imaginary. The lowest calculated mode is 5i cm⁻¹ at q = (0, 0, 1/2). That mode's stiffness is within the calculation's noise of zero. It has 64% of its kinetic energy on La and 36% on O, and moves the atoms mostly along b. O moves furthest.", "The sums over the modes don't count as values, since they need every mode to be real, which is in doubt. With every imaginary mode taken as a real one of the same size, the sums over the zone give a mean frequency of 279 cm⁻¹, a zero-point energy of 51.9 meV per atom, and at 298 K an entropy of 24.6 and a heat capacity of 20.9 J/(K·mol of atoms).", "The remaining notes are on the crystal's structure and ground state.", "The crystal's relaxation began in space group P-1 with 10 atoms in the primitive cell, and ended within 0.03 Å of the higher symmetry of space group P2/m."]}, "run_times": {"this_property": ["Our DFT code, r²SCAN single point, 23 runs (10 atoms, 192 k-points): 26 to 75 s each on 4 vCPUs (AMD EPYC), summing to 16 min.", "Our DFT code, r²SCAN single point, 63 runs (20 atoms, 96 k-points): 17 to 25 s each on 16 vCPUs (AMD EPYC), summing to 22 min.", "Our DFT code, r²SCAN DFPT permittivity and Born charges with their ground state (10 atoms, 90 k-points, further k-points of its own for the field's response): 28 s on 16 vCPUs (AMD EPYC).", "phonopy, phonon spectrum and thermal properties from given force constants (10 atoms): 4 s on 4 vCPUs (AMD EPYC).", "phonopy, phonon density of states from given force constants (10 atoms): 2 s on 4 vCPUs (AMD EPYC).", "phonopy, phonon dispersion from given force constants (10 atoms): 2 s on 4 vCPUs (AMD EPYC).", "Together these used 7.1 vCPU-hours."]}}